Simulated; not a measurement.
{"material": "amorphous SiO₂/largely crystalline HfO₂ with an oxide layer of Yb", "family": "dipole layers between amorphous silica and largely crystalline hafnia", "design": {"dopant": "Yb", "codopant": null, "share": 50}, "added_cations_1e14_per_cm2": {"Yb": 7.26}, "method": "Learned potentials made this structure. NEP89 quenched the two films, and PET-MAD relaxed them, and then, with every mass set to 25 u, melted the middle of the stack at 5000 K, held it at 3200 K for 4.5 ps, cooled it to 1400 K in 9 ps and then to 100 K, and relaxed it. r²SCAN in VASP at 420 eV (PAW, Γ point, dipole correction) then relaxed it for up to 12 steps, towards 0.12 eV/Å. Atoms tagged 0 stayed where the potentials put them, and those tagged 2 moved as one body. A threshold shift is the vacuum step of a blank, which is the same stack with a layer of HfO₂, less this stack's. The learned potential is poor for open 4f shells, so it melted Lu in place of Yb, and only the DFT relaxation tells the two apart. There Yb is trivalent, with its 4f electrons held in the core, so their levels are left out of the gap. Our DFT code has no PAW file of Eu, Gd or Yb with 4f in the core, so VASP calculated these cells. The undoped ones are our DFT code's.", "check_against_measurements": "This method missed its check: for six elements, differences between mean shifts were 0.32 V off, where 0.25 was allowed and predicting no change gives 0.44. That supports a large change's direction, and not its size. The other quantities are unchecked. No measured shift was compared for Yb.", "limits": "There is no silicon channel, gate metal or fixed charge, and the layer was put at the interface by hand. The potentials have no explicit long-range electrostatics. PET-MAD's energies favour large dipoles more than r²SCAN's do, so it probably exaggerates differences between layers. The slab's free faces can set its gap. The melt's height is fixed by an assumed volume for each oxide, which the added thickness mostly repeats.", "note": "This is one small glass. Its step scatters from glass to glass by 0.6 to 1.2 V, depending on the layer, so only the mean of many is a prediction. A state's shares are of its weight inside VASP's PAW spheres, and another division would give other shares.", "zero_of_the_shifts": "The blank only adds HfO₂ to HfO₂, which should shift nothing, yet its vacuum step lies 0.26 ± 0.05 V from that of the stack with no layer, for an unknown cause. So the zero of these shifts is unsure by about that much, and those from the blank were mostly more negative than the measured ones.", "threshold_shift_of_all_cells_V": {"mean": -0.272, "standard_error": 0.088, "cells": 127, "mean_from_the_stack_with_no_layer": -0.004}, "r2SCAN": {"vacuum_step_hafnia_less_silica_eV": -0.265, "slab_gap_eV": 4.351, "highest_filled_state_shares": {"O": 0.93, "Si": 0.0, "Hf": 0.05, "Yb": 0.01}, "lowest_empty_state_shares": {"O": 0.14, "Si": 0.0, "Hf": 0.84, "Yb": 0.01}, "threshold_shift_V": -0.189, "largest_force_left_eV_per_angstrom": 0.092, "dopants": {"Yb": {"effective_coordination_number": 5.2, "oxygen_bond_angstrom": 2.195, "share_of_its_oxygens_on_Si": 0.66, "share_of_its_oxygens_on_Hf": 0.49}}, "Si_O_Si_bridges": 37, "oxygens_on_one_Si": 22, "O_O_bonds": 0}, "structure_from_the_learned_potentials": {"cell_angstrom": [10.5, 10.5, 30.0], "elements": "O O Si Si Si O O O Si O O Si O O Si O Si O Si Si O O O O O Si O Si O O O O Si O Si Si O O Si O O O O Si O O O O O O Si O O Si O O O O O O Si O Si O Si Si O O O Si Si O O O O O O O Hf O O Hf O Hf O Hf Hf O Hf O Hf Hf O O Hf O O O Hf O O O O O O Hf O O Hf O O Hf O O Hf O Hf O Hf O Hf Hf Hf O Hf O Hf O O O Hf O O O O O O O O O Hf O O Hf Yb Yb O O O O O O O O O Yb O O Yb Yb Yb O Yb Yb", "tags": "11100011100110011011101000011110000000100010011110101111001111101011100022111121112122111221121122212221122111211111211112212211121212112211111211111111111111111111", "positions_angstrom": [[4.748, 9.017, 10.877], [3.789, 0.901, 10.576], [0.759, 6.206, 11.411], [5.177, 0.056, 7.208], [10.236, 8.836, 7.593], [8.065, 0.122, 8.907], [7.588, 2.039, 13.322], [3.622, 2.917, 8.992], [0.984, 3.614, 13.064], [1.141, 4.42, 7.987], [4.697, 5.555, 6.027], [3.544, 10.469, 14.637], [1.477, 10.158, 11.932], [2.021, 5.082, 5.622], [1.091, 3.98, 6.421], [4.603, 0.847, 20.678], [5.56, 1.314, 16.114], [6.965, 6.523, 7.17], [9.095, 10.028, 9.974], [4.544, 4.125, 9.556], [1.007, 6.199, 9.787], [5.476, 10.496, 8.77], [8.118, 6.78, 9.599], [4.266, 1.364, 6.808], [8.49, 2.088, 7.178], [3.159, 6.142, 6.153], [2.283, 10.496, 5.837], [5.131, 10.463, 10.35], [2.1, 6.806, 12.133], [1.455, 2.012, 10.596], [4.779, 7.159, 13.07], [9.384, 10.019, 6.798], [2.674, 8.983, 6.351], [4.204, 9.258, 6.928], [2.622, 1.268, 6.821], [8.585, 3.684, 6.834], [8.774, 4.814, 8.014], [2.877, 6.382, 7.74], [2.757, 1.728, 9.682], [6.706, 0.15, 6.601], [2.934, 7.616, 5.469], [1.292, 8.655, 7.182], [2.779, 6.765, 18.745], [8.154, 0.487, 7.329], [1.854, 2.555, 6.242], [8.288, 9.006, 10.975], [3.297, 5.173, 9.89], [0.417, 4.722, 11.991], [5.11, 3.829, 11.021], [9.471, 7.399, 7.401], [4.924, 4.203, 15.013], [7.084, 4.106, 6.243], [7.276, 6.92, 12.165], [0.69, 0.986, 11.628], [9.66, 0.628, 11.021], [6.732, 9.018, 13.724], [10.009, 3.853, 5.988], [5.543, 4.683, 8.391], [1.948, 8.632, 17.102], [9.893, 7.07, 11.601], [8.384, 7.337, 11.093], [5.499, 4.282, 13.504], [0.628, 7.619, 17.225], [2.164, 1.002, 8.38], [6.35, 7.464, 13.445], [2.068, 5.464, 8.803], [5.766, 4.667, 16.302], [6.255, 0.753, 11.223], [3.109, 8.904, 14.371], [8.352, 6.4, 8.033], [6.032, 5.204, 6.917], [10.206, 9.215, 9.174], [9.369, 3.304, 22.887], [1.863, 10.165, 22.268], [9.951, 1.771, 20.987], [0.286, 2.072, 12.826], [3.114, 10.368, 18.486], [0.072, 8.778, 20.001], [3.306, 8.565, 22.716], [7.107, 1.029, 15.832], [7.474, 4.709, 20.852], [6.604, 6.655, 16.792], [9.948, 8.649, 24.531], [5.883, 3.678, 21.61], [1.894, 1.57, 24.193], [3.075, 1.529, 22.53], [1.603, 0.5, 17.087], [4.99, 5.692, 21.623], [9.227, 2.013, 14.545], [4.123, 3.347, 22.682], [8.68, 1.386, 22.682], [0.593, 0.111, 20.653], [2.869, 8.322, 20.714], [6.804, 4.721, 23.427], [5.974, 10.213, 21.555], [2.237, 4.965, 20.593], [9.76, 6.999, 22.645], [7.206, 7.712, 24.458], [5.931, 6.585, 23.506], [7.403, 8.358, 17.357], [9.874, 10.14, 22.391], [1.498, 3.521, 22.393], [1.975, 8.617, 24.346], [6.871, 1.943, 21.868], [5.282, 1.808, 17.648], [0.62, 6.891, 24.106], [1.717, 6.781, 22.408], [2.154, 1.766, 20.612], [8.774, 5.089, 19.223], [8.453, 5.594, 17.217], [1.886, 4.996, 24.416], [3.759, 1.718, 19.086], [6.782, 6.717, 14.816], [0.357, 0.789, 18.764], [8.685, 8.841, 19.023], [8.898, 3.054, 16.252], [8.713, 5.209, 22.647], [8.269, 0.184, 18.215], [0.861, 3.484, 20.398], [8.178, 6.99, 19.639], [1.475, 6.866, 20.206], [3.017, 5.142, 22.707], [0.506, 3.353, 24.087], [4.66, 7.556, 16.878], [8.376, 8.508, 23.053], [9.89, 1.388, 24.374], [3.762, 8.433, 18.543], [10.064, 5.022, 20.857], [4.664, 10.493, 15.849], [7.373, 10.302, 23.05], [6.246, 6.941, 20.408], [9.91, 5.179, 24.428], [0.236, 6.596, 18.487], [5.39, 8.357, 22.269], [7.424, 6.895, 22.111], [5.419, 8.581, 19.633], [3.936, 6.732, 23.768], [4.301, 10.489, 22.954], [9.18, 0.037, 14.138], [9.916, 8.677, 17.156], [9.254, 1.884, 17.952], [4.86, 3.358, 19.86], [7.942, 3.206, 18.816], [0.682, 10.238, 23.98], [10.248, 4.732, 16.438], [3.074, 7.135, 15.539], [2.249, 0.719, 15.222], [2.567, 3.612, 12.906], [7.698, 9.321, 20.756], [0.174, 3.786, 14.488], [2.357, 2.233, 17.733], [4.931, 2.518, 15.136], [6.076, 5.842, 18.711], [4.2, 0.494, 13.264], [0.924, 6.576, 15.991], [3.873, 5.255, 12.429], [10.442, 3.764, 18.518], [10.168, 0.942, 16.3], [8.375, 9.802, 16.039], [5.46, 2.253, 12.67], [7.719, 10.46, 12.64], [3.602, 5.156, 14.908], [6.071, 3.764, 18.194], [3.158, 8.833, 12.212]]}, "structure_after_r2SCAN": {"cell_angstrom": [10.5, 10.5, 30.0], "elements": "O O Si Si Si O O O Si O O Si O O Si O Si O Si Si O O O O O Si O Si O O O O Si O Si Si O O Si O O O O Si O O O O O O Si O O Si O O O O O O Si O Si O Si Si O O O Si Si O O O O O O O Hf O O Hf O Hf O Hf Hf O Hf O Hf Hf O O Hf O O O Hf O O O O O O Hf O O Hf O O Hf O O Hf O Hf O Hf O Hf Hf Hf O Hf O Hf O O O Hf O O O O O O O O O Hf O O Hf Yb Yb O O O O O O O O O Yb O O Yb Yb Yb O Yb Yb", "tags": "11100011100110011011101000011110000000100010011110101111001111101011100022111121112122111221121122212221122111211111211112212211121212112211111211111111111111111111", "positions_angstrom": [[4.704, 9.053, 10.847], [3.788, 0.955, 10.557], [0.735, 6.251, 11.396], [5.177, 0.056, 7.208], [10.236, 8.836, 7.593], [8.065, 0.122, 8.907], [7.574, 2.127, 13.298], [3.584, 2.959, 8.969], [0.953, 3.675, 13.063], [1.141, 4.42, 7.987], [4.697, 5.555, 6.027], [3.54, 10.561, 14.635], [1.468, 10.221, 11.94], [2.021, 5.082, 5.622], [1.091, 3.98, 6.421], [4.546, 0.933, 20.642], [5.551, 1.44, 16.1], [6.965, 6.523, 7.17], [9.097, 10.033, 9.974], [4.534, 4.139, 9.552], [0.997, 6.209, 9.773], [5.476, 10.496, 8.77], [8.107, 6.797, 9.592], [4.266, 1.364, 6.808], [8.49, 2.088, 7.178], [3.159, 6.142, 6.153], [2.283, 10.496, 5.837], [5.122, 10.5, 10.353], [2.071, 6.866, 12.111], [1.431, 2.058, 10.574], [4.736, 7.234, 13.014], [9.384, 10.019, 6.798], [2.674, 8.983, 6.351], [4.204, 9.258, 6.928], [2.622, 1.268, 6.821], [8.585, 3.684, 6.834], [8.774, 4.814, 8.014], [2.877, 6.382, 7.74], [2.739, 1.76, 9.675], [6.706, 0.15, 6.601], [2.934, 7.616, 5.469], [1.292, 8.655, 7.182], [2.74, 6.883, 18.72], [8.154, 0.487, 7.329], [1.854, 2.555, 6.242], [8.269, 9.03, 10.968], [3.295, 5.197, 9.893], [0.384, 4.77, 11.978], [5.09, 3.851, 11.016], [9.471, 7.399, 7.401], [4.902, 4.315, 14.998], [7.084, 4.106, 6.243], [7.244, 6.94, 12.155], [0.673, 1.045, 11.628], [9.655, 0.647, 11.013], [6.686, 9.108, 13.597], [10.009, 3.853, 5.988], [5.543, 4.683, 8.391], [1.919, 8.736, 17.096], [9.868, 7.109, 11.59], [8.353, 7.363, 11.088], [5.454, 4.381, 13.479], [0.591, 7.736, 17.221], [2.164, 1.002, 8.38], [6.301, 7.55, 13.402], [2.068, 5.464, 8.803], [5.758, 4.777, 16.28], [6.238, 0.799, 11.225], [3.121, 8.988, 14.372], [8.352, 6.4, 8.033], [6.032, 5.204, 6.917], [10.206, 9.215, 9.174], [9.319, 3.427, 22.843], [1.813, 10.288, 22.224], [9.913, 1.895, 20.963], [0.257, 2.139, 12.809], [3.086, 10.485, 18.458], [0.019, 8.921, 19.976], [3.255, 8.688, 22.672], [7.109, 1.174, 15.829], [7.395, 4.851, 20.808], [6.559, 6.781, 16.779], [9.897, 8.771, 24.487], [5.841, 3.795, 21.601], [1.844, 1.693, 24.149], [3.024, 1.651, 22.486], [1.557, 0.611, 17.096], [4.94, 5.809, 21.605], [9.177, 2.123, 14.559], [4.073, 3.47, 22.639], [8.63, 1.508, 22.638], [0.549, 0.241, 20.625], [2.824, 8.449, 20.682], [6.754, 4.844, 23.383], [5.925, 10.334, 21.536], [2.174, 5.098, 20.562], [9.71, 7.121, 22.602], [7.156, 7.834, 24.414], [5.881, 6.708, 23.462], [7.385, 8.469, 17.324], [9.824, 10.262, 22.348], [1.448, 3.643, 22.349], [1.924, 8.739, 24.303], [6.82, 2.066, 21.829], [5.237, 1.938, 17.626], [0.57, 7.014, 24.062], [1.667, 6.903, 22.364], [2.115, 1.902, 20.583], [8.723, 5.222, 19.202], [8.414, 5.728, 17.204], [1.836, 5.118, 24.372], [3.72, 1.827, 19.068], [6.708, 6.853, 14.806], [0.314, 0.929, 18.752], [8.631, 8.953, 19.011], [8.859, 3.185, 16.243], [8.663, 5.331, 22.604], [8.252, 0.297, 18.2], [0.819, 3.61, 20.369], [8.135, 7.112, 19.628], [1.438, 6.994, 20.174], [2.967, 5.264, 22.663], [0.455, 3.476, 24.043], [4.627, 7.659, 16.882], [8.326, 8.631, 23.009], [9.839, 1.511, 24.331], [3.728, 8.55, 18.531], [9.994, 5.112, 20.832], [4.695, 10.596, 15.811], [7.323, 10.424, 23.007], [6.205, 7.031, 20.391], [9.86, 5.302, 24.384], [0.191, 6.724, 18.492], [5.34, 8.479, 22.225], [7.373, 7.021, 22.083], [5.387, 8.653, 19.594], [3.885, 6.854, 23.724], [4.251, 10.612, 22.91], [9.147, 0.148, 14.156], [9.894, 8.808, 17.154], [9.212, 2.012, 17.943], [4.832, 3.446, 19.855], [7.909, 3.335, 18.793], [0.631, 10.361, 23.937], [10.199, 4.841, 16.428], [3.037, 7.233, 15.561], [2.24, 0.78, 15.252], [2.537, 3.701, 12.912], [7.65, 9.45, 20.729], [0.135, 3.862, 14.476], [2.319, 2.334, 17.726], [4.918, 2.627, 15.108], [6.065, 5.958, 18.68], [4.161, 0.596, 13.249], [0.883, 6.684, 15.992], [3.841, 5.328, 12.405], [10.398, 3.889, 18.494], [10.131, 1.084, 16.298], [8.369, 9.936, 16.061], [5.455, 2.331, 12.668], [7.753, 10.547, 12.611], [3.58, 5.267, 14.914], [6.028, 3.887, 18.19], [3.154, 8.894, 12.225]]}, "run_times": ["melt and quench of 2 cells with the learned potential PET-MAD, 64 runs (164 atoms): 2,050 to 5,884 s each on 4 vCPUs (AMD EPYC, Intel Xeon).", "r²SCAN relaxation in VASP, 128 runs (164 atoms): 921 to 14,231 s each on 16 vCPUs (AMD EPYC, Intel Xeon).", "HSE06 single point in VASP, 4 runs (164 atoms): 1,206 to 1,840 s each on 16 vCPUs (AMD EPYC)."]}